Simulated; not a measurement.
{"material": "amorphous SiO₂/largely crystalline HfO₂ with an oxide layer of 75% Ti and 25% Sn", "family": "dipole layers between amorphous silica and largely crystalline hafnia", "design": {"dopant": "Sn", "codopant": "Ti", "share": 75}, "added_cations_1e14_per_cm2": {"Sn": 1.81, "Ti": 5.44}, "method": "Learned potentials made this structure. NEP89 quenched the two films, and PET-MAD relaxed them, and then, with every mass set to 25 u, melted the middle of the stack at 5000 K, held it at 3200 K for 4.5 ps, cooled it to 1400 K in 9 ps and then to 100 K, and relaxed it. r²SCAN at 500 eV (PAW, Γ point, dipole correction) then relaxed it for up to 12 steps, towards 0.12 eV/Å. Atoms tagged 0 stayed where the potentials put them, and those tagged 2 moved as one body. The undoped stacks' and crystalline oxides' values were calculated beforehand in the DFT code, with the same PAW files. A threshold shift is the vacuum step of a blank, which is the same stack with a layer of HfO₂, less this stack's.", "check_against_measurements": "This method missed its check: for six elements, differences between mean shifts were 0.32 V off, where 0.25 was allowed and predicting no change gives 0.44. That supports a large change's direction, and not its size. The other quantities are unchecked. No measured shift was compared for Sn. Measured with Ti alone, in other stacks: about +0.25 V for 1 nm of its oxide (Maeng et al., Applied Physics Letters 96, 082905, 2010).", "limits": "There is no silicon channel, gate metal or fixed charge, and the layer was put at the interface by hand. The potentials have no explicit long-range electrostatics. PET-MAD's energies favour large dipoles more than r²SCAN's do, so it probably exaggerates differences between layers. The slab's free faces can set its gap. The melt's height is fixed by an assumed volume for each oxide, which the added thickness mostly repeats.", "note": "This is one small glass. Its step scatters from glass to glass by 0.6 to 1.2 V, depending on the layer, so only the mean of many is a prediction. A state's shares are as the DFT code divides it among the atoms, and another division would give other shares.", "zero_of_the_shifts": "The blank only adds HfO₂ to HfO₂, which should shift nothing, yet its vacuum step lies 0.26 ± 0.05 V from that of the stack with no layer, for an unknown cause. So the zero of these shifts is unsure by about that much, and those from the blank were mostly more negative than the measured ones. This layer's mean shift is negative from the blank and positive from the stack with no layer, so the calculation doesn't show which way it moves a threshold.", "threshold_shift_of_all_cells_V": {"mean": -0.15, "standard_error": 0.065, "cells": 123, "mean_from_the_stack_with_no_layer": 0.126}, "r2SCAN": {"vacuum_step_hafnia_less_silica_eV": -1.39, "slab_gap_eV": 3.277, "highest_filled_state_shares": {"Si": 0.01, "O": 0.94, "Hf": 0.04, "Sn": 0.0, "Ti": 0.02}, "lowest_empty_state_shares": {"Si": 0.02, "O": 0.5, "Hf": 0.01, "Sn": 0.35, "Ti": 0.12}, "threshold_shift_V": -0.462, "largest_force_left_eV_per_angstrom": 0.073, "dopants": {"Sn": {"effective_coordination_number": 3.98, "oxygen_bond_angstrom": 1.949, "share_of_its_oxygens_on_Si": 0.43, "share_of_its_oxygens_on_Hf": 0.14}, "Ti": {"effective_coordination_number": 4.32, "oxygen_bond_angstrom": 1.857, "share_of_its_oxygens_on_Si": 0.17, "share_of_its_oxygens_on_Hf": 0.65}}, "Si_O_Si_bridges": 43, "oxygens_on_one_Si": 10, "O_O_bonds": 0}, "structure_from_the_learned_potentials": {"cell_angstrom": [10.5, 10.5, 29.0], "elements": "Si Si Si O O O O O Si O O O O O O O O O Si O Si O O O Si O O O O O Si O Si O O Si Si O Si Si Si O O O Si O O O Si O O Si O Si Si O O O O O O O O Si O O O Si Si O Si Si Hf O O Hf Hf O Hf O O O O O O Hf O Hf O Hf Hf O O Hf Hf O O O O Hf O O Hf O O O O Hf Hf Hf O Hf O O O O O Hf O O O O O Hf O Hf Hf O Hf O O O Hf O Hf O O O O O Hf O O O Sn O O O Ti Ti O Ti Ti O Ti Ti O O O O Sn O O O O O O O", "tags": "101000110010010110110100101010110101100011110110011011010001100101011000122122212221121222221212122211121121112211112121112121221111222221211121111111111111111111111111", "positions_angstrom": [[4.831, 8.111, 11.372], [5.356, 6.507, 5.861], [5.518, 1.649, 9.171], [4.18, 5.397, 5.7], [1.628, 4.806, 5.629], [1.114, 8.47, 7.795], [4.541, 2.491, 10.137], [5.162, 4.02, 12.384], [8.049, 5.33, 6.073], [6.78, 2.412, 8.526], [9.396, 1.86, 13.315], [6.089, 2.103, 6.009], [2.906, 4.525, 7.925], [5.81, 1.408, 12.574], [0.042, 10.028, 5.997], [8.288, 2.923, 11.193], [5.01, 6.692, 12.146], [6.75, 5.894, 5.268], [2.893, 5.599, 9.161], [5.701, 9.288, 12.079], [1.043, 8.726, 6.203], [5.376, 8.008, 9.842], [2.514, 9.02, 5.644], [9.442, 9.755, 8.329], [0.395, 2.031, 9.436], [4.476, 9.098, 7.548], [3.204, 8.37, 11.405], [7.927, 3.803, 6.582], [3.1, 0.204, 10.348], [8.487, 1.21, 6.778], [9.247, 4.084, 10.582], [1.892, 2.426, 9.91], [0.017, 8.71, 8.953], [10.106, 4.653, 11.844], [3.513, 2.834, 5.988], [3.167, 1.8, 10.645], [8.989, 1.545, 11.778], [0.571, 7.324, 5.543], [4.574, 1.642, 6.361], [4.758, 7.742, 8.381], [4.722, 2.545, 12.95], [10.178, 1.212, 10.673], [6.043, 0.408, 10.054], [7.978, 0.271, 11.776], [0.358, 5.767, 5.982], [10.121, 3.423, 9.378], [0.894, 9.13, 10.235], [5.62, 6.753, 7.444], [9.351, 6.058, 8.508], [1.51, 5.798, 9.995], [8.578, 5.244, 9.697], [4.083, 9.208, 5.967], [4.013, 5.177, 10.267], [4.273, 5.26, 11.868], [9.804, 0.37, 7.201], [9.693, 7.402, 9.33], [4.896, 7.964, 5.242], [0.142, 5.61, 7.603], [4.504, 1.344, 7.965], [3.106, 7.646, 16.147], [2.82, 5.154, 12.657], [0.369, 1.413, 7.905], [4.37, 0.25, 5.543], [3.299, 6.001, 16.164], [9.456, 5.36, 5.246], [1.55, 10.298, 12.402], [3.315, 7.041, 8.548], [2.165, 9.598, 11.102], [6.369, 0.205, 11.636], [8.207, 6.273, 7.394], [3.06, 4.377, 6.301], [7.349, 2.369, 6.99], [6.581, 7.749, 18.013], [9.911, 5.207, 23.702], [6.415, 8.014, 23.757], [8.217, 10.299, 19.63], [1.165, 9.165, 23.326], [9.913, 10.457, 23.703], [8.162, 3.914, 23.331], [6.188, 6.28, 19.699], [1.163, 7.695, 21.936], [1.162, 5.171, 21.744], [2.912, 5.207, 23.697], [1.066, 1.435, 18.292], [8.14, 1.395, 18.314], [2.913, 1.331, 22.227], [0.577, 7.412, 12.951], [8.165, 9.164, 23.33], [6.41, 2.764, 23.758], [6.412, 1.328, 22.232], [1.162, 3.915, 23.325], [8.161, 2.444, 21.944], [9.924, 6.212, 20.135], [2.914, 6.581, 22.227], [8.07, 5.063, 19.542], [4.671, 10.42, 21.745], [6.368, 6.343, 16.63], [2.914, 8.017, 23.753], [4.668, 5.171, 21.746], [4.663, 3.915, 23.328], [2.795, 3.733, 19.477], [2.96, 6.278, 20.136], [1.176, 10.307, 19.606], [8.164, 7.694, 21.941], [7.517, 3.918, 17.894], [1.228, 8.878, 18.118], [8.162, 5.168, 21.747], [2.78, 7.647, 18.558], [10.056, 7.609, 18.22], [4.03, 9.455, 16.095], [4.666, 7.695, 21.939], [9.911, 1.329, 22.23], [2.917, 9.062, 20.003], [5.113, 1.155, 18.287], [9.853, 9.088, 19.704], [2.619, 3.091, 16.653], [8.162, 10.419, 21.748], [6.156, 4.478, 16.282], [6.412, 5.205, 23.704], [9.912, 1.091, 20.105], [6.333, 3.735, 20.091], [7.485, 3.709, 15.014], [1.161, 10.42, 21.743], [1.133, 4.948, 19.69], [9.916, 8.017, 23.753], [4.712, 10.128, 19.651], [4.667, 9.165, 23.328], [1.161, 2.444, 21.936], [3.204, 2.03, 18.164], [8.232, 9.127, 17.585], [6.5, 1.082, 20.204], [8.275, 6.621, 18.335], [6.414, 6.578, 22.231], [4.664, 2.446, 21.938], [9.912, 6.58, 22.229], [6.414, 10.455, 23.706], [2.914, 10.458, 23.696], [6.034, 9.114, 16.102], [2.911, 2.767, 23.751], [7.699, 0.963, 15.491], [4.566, 4.889, 19.53], [3.002, 1.048, 20.055], [9.913, 2.766, 23.755], [1.159, 6.299, 18.26], [10.477, 8.265, 14.607], [4.41, 5.107, 15.374], [5.023, 3.551, 17.899], [9.788, 2.556, 16.447], [7.735, 9.71, 15.826], [1.936, 0.562, 14.005], [0.87, 9.971, 14.992], [2.736, 3.618, 15.004], [9.887, 2.221, 18.235], [3.287, 2.068, 12.245], [8.703, 2.382, 14.978], [6.486, 2.432, 18.78], [4.615, 8.541, 18.176], [6.55, 9.093, 19.671], [3.139, 0.149, 17.312], [3.769, 5.887, 17.773], [1.128, 5.864, 11.924], [8.599, 8.92, 14.498], [1.99, 5.333, 15.492], [9.966, 3.822, 19.19], [3.566, 10.372, 14.436], [1.618, 2.355, 14.303], [10.16, 7.375, 16.271], [4.389, 2.705, 14.508]]}, "structure_after_r2SCAN": {"cell_angstrom": [10.5, 10.5, 29.0], "elements": "Si Si Si O O O O O Si O O O O O O O O O Si O Si O O O Si O O O O O Si O Si O O Si Si O Si Si Si O O O Si O O O Si O O Si O Si Si O O O O O O O O Si O O O Si Si O Si Si Hf O O Hf Hf O Hf O O O O O O Hf O Hf O Hf Hf O O Hf Hf O O O O Hf O O Hf O O O O Hf Hf Hf O Hf O O O O O Hf O O O O O Hf O Hf Hf O Hf O O O Hf O Hf O O O O O Hf O O O Sn O O O Ti Ti O Ti Ti O Ti Ti O O O O Sn O O O O O O O", "tags": "101000110010010110110100101010110101100011110110011011010001100101011000122122212221121222221212122211121121112211112121112121221111222221211121111111111111111111111111", "positions_angstrom": [[4.862, 8.06, 11.36], [5.356, 6.507, 5.861], [5.53, 1.627, 9.157], [4.18, 5.397, 5.7], [1.628, 4.806, 5.629], [1.114, 8.47, 7.795], [4.586, 2.469, 10.141], [5.245, 3.998, 12.374], [8.049, 5.33, 6.073], [6.78, 2.412, 8.526], [9.386, 1.619, 13.246], [6.089, 2.103, 6.009], [2.906, 4.525, 7.925], [5.941, 1.362, 12.495], [0.042, 10.028, 5.997], [8.334, 2.831, 11.141], [5.043, 6.65, 12.144], [6.75, 5.894, 5.268], [2.915, 5.591, 9.159], [5.727, 9.247, 12.059], [1.043, 8.726, 6.203], [5.405, 7.973, 9.832], [2.514, 9.02, 5.644], [9.442, 9.755, 8.329], [0.46, 2.022, 9.425], [4.476, 9.098, 7.548], [3.24, 8.321, 11.383], [7.927, 3.803, 6.582], [3.114, 0.193, 10.41], [8.487, 1.21, 6.778], [9.273, 4.03, 10.563], [1.95, 2.419, 9.925], [0.017, 8.71, 8.953], [10.124, 4.563, 11.844], [3.513, 2.834, 5.988], [3.216, 1.791, 10.679], [9.025, 1.433, 11.682], [0.571, 7.324, 5.543], [4.574, 1.642, 6.361], [4.758, 7.742, 8.381], [4.869, 2.497, 12.918], [10.259, 1.158, 10.632], [6.025, 0.342, 9.988], [8.03, 0.148, 11.595], [0.358, 5.767, 5.982], [10.184, 3.411, 9.372], [0.923, 9.109, 10.223], [5.62, 6.753, 7.444], [9.351, 6.058, 8.508], [1.528, 5.781, 9.984], [8.608, 5.205, 9.693], [4.083, 9.208, 5.967], [4.046, 5.156, 10.251], [4.318, 5.214, 11.853], [9.804, 0.37, 7.201], [9.69, 7.402, 9.33], [4.896, 7.964, 5.242], [0.142, 5.61, 7.603], [4.504, 1.344, 7.965], [2.863, 7.279, 15.994], [2.858, 5.081, 12.618], [0.369, 1.413, 7.905], [4.37, 0.25, 5.543], [3.101, 5.646, 16.037], [9.456, 5.36, 5.246], [1.572, 10.152, 12.446], [3.315, 7.041, 8.548], [2.193, 9.544, 11.105], [6.419, 0.129, 11.549], [8.207, 6.273, 7.394], [3.06, 4.377, 6.301], [7.349, 2.369, 6.99], [6.403, 7.287, 17.808], [9.727, 4.737, 23.519], [6.23, 7.544, 23.574], [8.024, 9.84, 19.449], [0.98, 8.695, 23.143], [9.729, 9.987, 23.52], [7.978, 3.444, 23.148], [6.004, 5.832, 19.523], [0.979, 7.225, 21.753], [0.977, 4.701, 21.561], [2.728, 4.737, 23.514], [0.922, 1.037, 18.131], [7.97, 0.945, 18.135], [2.729, 0.861, 22.044], [0.608, 7.304, 12.934], [7.981, 8.694, 23.148], [6.226, 2.294, 23.575], [6.228, 0.858, 22.05], [0.978, 3.445, 23.142], [7.976, 1.974, 21.761], [9.735, 5.755, 19.952], [2.73, 6.111, 22.044], [7.878, 4.601, 19.346], [4.487, 9.95, 21.562], [6.172, 5.845, 16.479], [2.73, 7.547, 23.57], [4.484, 4.701, 21.563], [4.479, 3.445, 23.145], [2.6, 3.299, 19.253], [2.765, 5.801, 19.97], [1.033, 9.87, 19.411], [7.979, 7.224, 21.758], [7.313, 3.466, 17.693], [1.021, 8.417, 17.97], [7.978, 4.698, 21.564], [2.57, 7.204, 18.45], [9.861, 7.16, 18.063], [3.826, 9.06, 16.117], [4.481, 7.225, 21.756], [9.726, 0.859, 22.047], [2.719, 8.593, 19.898], [4.967, 0.727, 18.03], [9.653, 8.641, 19.527], [2.581, 2.38, 16.334], [7.978, 9.949, 21.565], [5.915, 3.994, 16.038], [6.228, 4.735, 23.522], [9.743, 0.639, 19.91], [6.16, 3.29, 19.911], [7.388, 3.374, 14.838], [0.977, 9.95, 21.56], [0.933, 4.498, 19.52], [9.732, 7.546, 23.571], [4.487, 9.68, 19.436], [4.482, 8.695, 23.145], [0.976, 1.974, 21.753], [3.052, 1.631, 18.048], [8.055, 8.688, 17.378], [6.296, 0.642, 20.004], [8.085, 6.173, 18.164], [6.23, 6.108, 22.048], [4.479, 1.976, 21.755], [9.728, 6.11, 22.046], [6.229, 9.985, 23.523], [2.73, 9.988, 23.513], [5.808, 8.709, 15.973], [2.727, 2.297, 23.568], [7.516, 0.606, 15.328], [4.407, 4.468, 19.357], [2.837, 0.626, 19.923], [9.729, 2.296, 23.572], [0.97, 5.848, 18.097], [10.25, 8.009, 14.534], [4.21, 4.862, 15.165], [4.821, 3.137, 17.737], [9.663, 2.16, 16.317], [7.504, 9.348, 15.68], [1.65, 0.35, 14.094], [0.446, 9.796, 14.977], [2.692, 3.275, 14.846], [9.717, 1.77, 18.098], [3.405, 2.089, 12.262], [8.563, 2.031, 14.87], [6.314, 1.99, 18.584], [4.43, 8.015, 18.043], [6.359, 8.664, 19.45], [2.986, -0.454, 17.588], [3.583, 5.484, 17.617], [1.151, 5.761, 11.904], [8.345, 8.532, 14.351], [1.816, 4.829, 15.476], [9.76, 3.374, 19.03], [3.258, 10.223, 14.667], [1.507, 2.178, 14.018], [10.007, 6.949, 16.097], [4.607, 2.574, 14.508]]}, "run_times": ["melt and quench of 2 cells with the learned potential PET-MAD, 64 runs (168 atoms): 2,200 to 5,316 s each on 4 vCPUs (AMD EPYC, Intel Xeon).", "r²SCAN relaxation, 128 runs (168 atoms): 105 to 1,274 s each on 16 vCPUs (AMD EPYC, Intel Xeon).", "HSE06 single point, 4 runs (168 atoms): 670 to 1,073 s each on 16 vCPUs (AMD EPYC, Intel Xeon)."]}